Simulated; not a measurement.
{"material": "amorphous Sr₀.₈In₀.₂O₁.₁ on 4H-SiC", "family": "amorphous insulators on GaN and silicon carbide", "design": {"channel": "4H-SiC", "host": "Sr", "guest": "In", "share": 0.2, "nitrogen": 0}, "what": "one cell of amorphous Sr₀.₈In₀.₂O₁.₁", "formula": "In10Sr40O55", "method": "Quenched from the melt with the learned potential PET-MAD, which also gave the vibrations, and relaxed with its cell in r²SCAN (our DFT code). The gap with vibrations is from one snapshot, so its difference from the gap at rest is noisy. A gap is at Γ. It passes over one filled level for every 20 anions, and up to as many empty ones that are spread over fewer than ten atoms. Our DFT code is version 0.2.0, and VASP is version 6.6.1, in our patched build r10. PET-MAD gives forces in two ways, as the gradient of its energy and by a quicker direct prediction, which needn't agree with it. This cell was quenched with the gradient, and the glasses in the method's own check against measurements with the direct forces. The optical permittivity is from r²SCAN in VASP.", "check_against_measurements": {"summary": "Barriers for holes were compared with 18 photoemission values from three groups, mostly of simple oxides on GaN. A change of insulator within one group's values was 0.63 eV off, against 1.03 eV for predicting no change, but among the metal oxides alone it was hardly better than predicting no change. Barriers for electrons failed the same check (1.6 eV off, no better than no change), and oxynitrides, the interface's own dipole and the other properties are unchecked.", "properties": {"barrier for holes": {"bar": "missed, with an error in a change of 0.63 eV, where 0.5 was allowed and predicting no change gives 1.03", "least_change_taken_as_resolved": "0.65 eV"}}, "failed": {"barrier for electrons": "an error in a change of 1.63 eV, against a bar of 0.50 and 1.60 for predicting no change"}}, "known_limit": "Against 12 measured cases on GaN and SiC, ten of this method's conduction edges were within about 0.8 eV, as often high as low. MgO's was about 3 eV too low, and that of an oxide of Al and Ti 1.5 eV too high. So a change in the barrier for electrons between insulators was no better than predicting none.", "caveats": ["By our own rule, a cell is partly crystallised if its cations' strongest Bragg peak is over half a perfect crystal's. Glassy ones have 0.15 to 0.4 of it, and some lie between.", "The hybrid's gaps of these glasses can miss those of real films by about 2 eV either way. Silica's is 9.9 eV against a measured 8.9 (Afanas'ev and Stesmans, 2000), and MgO's barriers on GaN are 2.3 eV for holes and 0.1 for electrons, against a measured 1.2 and 2.8 (Supardan and colleagues, 2019)."], "quench_ps": 13.8, "partly_crystallised": false, "density_g_cm3": 4.7, "optical_permittivity_zz": 3.444, "gap_ev": {"r2scan": 2.329, "hse06": 3.268, "dielectric_dependent_pbe0": 4.337, "dielectric_dependent_pbe0_with_vibrations": 4.008}, "cations": {"In": {"anions_around": 4.5, "median_bond_angstrom": 2.111}, "Sr": {"anions_around": 5.375, "median_bond_angstrom": 2.531}}, "largest_force_left_ev_angstrom": 0.049, "structure_from_learned_potential": {"lattice_angstrom": [[12.528, 0.0, 0.0], [0.0, 12.528, 0.0], [0.0, 0.0, 12.528]], "sites_fractional": [["O", 0.8766, 0.9342, 0.2505], ["In", 0.588, 0.0615, 0.0805], ["Sr", 0.4223, 0.2556, 0.0188], ["Sr", 0.67, 0.1653, 0.8397], ["In", 0.0817, 0.5186, 0.8717], ["O", 0.2024, 0.4054, 0.9368], ["O", 0.6834, 0.6137, 0.8664], ["In", 0.2269, 0.6971, 0.1385], ["Sr", 0.1001, 0.2357, 0.9526], ["O", 0.5248, 0.4467, 0.4117], ["Sr", 0.216, 0.8314, 0.3598], ["O", 0.6205, 0.9775, 0.2202], ["Sr", 0.7468, 0.8361, 0.1503], ["Sr", 0.5482, 0.6202, 0.0068], ["O", 0.0136, 0.666, 0.8121], ["O", 0.1298, 0.1956, 0.1275], ["Sr", 0.904, 0.3543, 0.3579], ["O", 0.7424, 0.7041, 0.3378], ["O", 0.6372, 0.2123, 0.3588], ["Sr", 0.2317, 0.039, 0.1023], ["O", 0.6275, 0.2222, 0.0662], ["Sr", 0.0037, 0.5376, 0.1235], ["Sr", 0.5995, 0.3532, 0.2317], ["O", 0.4805, 0.2629, 0.8353], ["O", 0.4093, 0.2991, 0.2213], ["O", 0.3346, 0.1352, 0.4169], ["O", 0.5398, 0.8441, 0.7351], ["Sr", 0.6417, 0.6746, 0.693], ["O", 0.2029, 0.8486, 0.0665], ["O", 0.2581, 0.5269, 0.1915], ["O", 0.1219, 0.9782, 0.2635], ["Sr", 0.4314, 0.8501, 0.119], ["Sr", 0.0129, 0.8414, 0.1529], ["Sr", 0.0679, 0.3508, 0.5723], ["O", 0.1036, 0.7043, 0.2519], ["Sr", 0.3166, 0.4257, 0.768], ["O", 0.0265, 0.9491, 0.8061], ["O", 0.7389, 0.3392, 0.851], ["Sr", 0.6605, 0.3033, 0.5245], ["O", 0.6631, 0.4789, 0.6294], ["Sr", 0.2046, 0.3357, 0.2261], ["Sr", 0.8335, 0.4327, 0.7282], ["O", 0.5684, 0.0222, 0.923], ["O", 0.2219, 0.6968, 0.5338], ["O", 0.2574, 0.8558, 0.7474], ["O", 0.5323, 0.6717, 0.5186], ["Sr", 0.7545, 0.0608, 0.3477], ["In", 0.298, 0.515, 0.0246], ["O", 0.5134, 0.9585, 0.4659], ["Sr", 0.5583, 0.7953, 0.3787], ["Sr", 0.6336, 0.9763, 0.6198], ["In", 0.3752, 0.0189, 0.5226], ["O", 0.7967, 0.9602, 0.5174], ["O", 0.2245, 0.9551, 0.5158], ["Sr", 0.578, 0.4376, 0.8207], ["Sr", 0.1365, 0.1118, 0.4222], ["O", 0.9431, 0.4606, 0.9453], ["Sr", 0.6632, 0.8654, 0.8843], ["O", 0.8592, 0.8623, 0.98], ["O", 0.3709, 0.6694, 0.0585], ["Sr", 0.8124, 0.3214, 0.0212], ["Sr", 0.3985, 0.9793, 0.8435], ["O", 0.1907, 0.3617, 0.4253], ["O", 0.9151, 0.1449, 0.989], ["O", 0.8518, 0.3177, 0.5719], ["Sr", 0.4801, 0.111, 0.2959], ["In", 0.7468, 0.5853, 0.217], ["O", 0.241, 0.1047, 0.9084], ["O", 0.12, 0.4653, 0.7178], ["In", 0.1686, 0.8329, 0.6106], ["O", 0.9642, 0.5163, 0.4811], ["Sr", 0.4297, 0.5729, 0.2793], ["Sr", 0.3722, 0.3201, 0.4251], ["In", 0.9016, 0.0046, 0.902], ["Sr", 0.0284, 0.6291, 0.6216], ["In", 0.4628, 0.2116, 0.6842], ["Sr", 0.1709, 0.0598, 0.7323], ["Sr", 0.9789, 0.1007, 0.2004], ["O", 0.0194, 0.8219, 0.5525], ["O", 0.8233, 0.6892, 0.6271], ["O", 0.4214, 0.0538, 0.1112], ["Sr", 0.3935, 0.7342, 0.6472], ["Sr", 0.8906, 0.8635, 0.6838], ["O", 0.5893, 0.5576, 0.1822], ["O", 0.1494, 0.6175, 0.9998], ["Sr", 0.7771, 0.574, 0.4889], ["O", 0.3723, 0.0749, 0.6781], ["O", 0.7818, 0.0034, 0.7806], ["O", 0.0392, 0.4224, 0.2545], ["O", 0.5927, 0.8008, 0.0445], ["In", 0.507, 0.5088, 0.5634], ["Sr", 0.1255, 0.5429, 0.3743], ["O", 0.3839, 0.766, 0.285], ["O", 0.8561, 0.6667, 0.1226], ["O", 0.077, 0.1625, 0.6051], ["Sr", 0.8553, 0.6575, 0.9285], ["O", 0.4243, 0.3528, 0.6108], ["O", 0.4344, 0.4539, 0.9571], ["Sr", 0.8944, 0.132, 0.574], ["Sr", 0.887, 0.8288, 0.4126], ["Sr", 0.1337, 0.7994, 0.8884], ["O", 0.7919, 0.4258, 0.2097], ["O", 0.9345, 0.1622, 0.3763], ["O", 0.6153, 0.1637, 0.6469], ["O", 0.4461, 0.5621, 0.7122]]}, "structure_after_r2scan": {"lattice_angstrom": [[12.5, -0.097, -0.304], [-0.097, 12.523, 0.364], [-0.304, 0.364, 12.508]], "sites_fractional": [["O", 0.8771, 0.935, 0.2245], ["In", 0.6039, 0.0782, 0.0819], ["Sr", 0.3731, 0.2781, 0.0155], ["Sr", 0.7213, 0.1635, 0.8091], ["In", 0.0897, 0.5207, 0.8879], ["O", 0.2099, 0.4041, 0.97], ["O", 0.6763, 0.5976, 0.8675], ["In", 0.2493, 0.7092, 0.1541], ["Sr", 0.0892, 0.2488, 0.9315], ["O", 0.5086, 0.4321, 0.4127], ["Sr", 0.2226, 0.8422, 0.3561], ["O", 0.6016, 0.9639, 0.215], ["Sr", 0.7487, 0.8234, 0.1393], ["Sr", 0.5515, 0.6242, 0.005], ["O", 0.0304, 0.6713, 0.818], ["O", 0.1118, 0.2014, 0.1123], ["Sr", 0.926, 0.3501, 0.3763], ["O", 0.7512, 0.7082, 0.3376], ["O", 0.6066, 0.1921, 0.3709], ["Sr", 0.2291, 0.0525, 0.0976], ["O", 0.6963, 0.2051, 0.1337], ["Sr", 0.0086, 0.572, 0.1236], ["Sr", 0.5855, 0.3494, 0.246], ["O", 0.4528, 0.266, 0.8342], ["O", 0.3912, 0.2851, 0.2121], ["O", 0.3281, 0.1337, 0.4148], ["O", 0.5786, 0.8307, 0.7093], ["Sr", 0.6479, 0.6581, 0.6873], ["O", 0.2154, 0.8613, 0.0692], ["O", 0.2755, 0.5342, 0.2106], ["O", 0.1188, 0.9857, 0.2516], ["Sr", 0.4435, 0.8635, 0.107], ["Sr", 0.0275, 0.8563, 0.1395], ["Sr", 0.0719, 0.3382, 0.5914], ["O", 0.1073, 0.7092, 0.2443], ["Sr", 0.3209, 0.4378, 0.775], ["O", 0.0463, 0.9332, 0.8271], ["O", 0.7398, 0.3376, 0.8626], ["Sr", 0.6702, 0.307, 0.5087], ["O", 0.6578, 0.4628, 0.6266], ["Sr", 0.1813, 0.3469, 0.2061], ["Sr", 0.8337, 0.4309, 0.7276], ["O", 0.6117, 0.0506, 0.9226], ["O", 0.2011, 0.6962, 0.5154], ["O", 0.263, 0.8482, 0.7281], ["O", 0.5306, 0.6607, 0.4922], ["Sr", 0.7411, 0.0776, 0.3154], ["In", 0.3085, 0.5267, 0.041], ["O", 0.467, 0.918, 0.4934], ["Sr", 0.5863, 0.8236, 0.3868], ["Sr", 0.6265, 0.9845, 0.6017], ["In", 0.3566, 0.0214, 0.5356], ["O", 0.7404, 0.9397, 0.4646], ["O", 0.205, 0.9576, 0.5084], ["Sr", 0.5787, 0.4316, 0.8297], ["Sr", 0.1283, 0.1226, 0.4222], ["O", 0.9487, 0.4607, 0.9517], ["Sr", 0.6652, 0.8775, 0.8722], ["O", 0.8547, 0.8495, 0.9594], ["O", 0.3754, 0.6826, 0.0502], ["Sr", 0.8307, 0.3092, 0.0225], ["Sr", 0.4185, 0.0718, 0.8745], ["O", 0.1571, 0.3362, 0.4144], ["O", 0.9084, 0.1442, 0.9502], ["O", 0.8606, 0.2945, 0.5942], ["Sr", 0.4576, 0.108, 0.2871], ["In", 0.7416, 0.575, 0.2399], ["O", 0.2376, 0.1332, 0.9093], ["O", 0.1173, 0.4507, 0.7423], ["In", 0.1589, 0.8262, 0.6006], ["O", 0.9785, 0.5043, 0.492], ["Sr", 0.4531, 0.5927, 0.3016], ["Sr", 0.3502, 0.3195, 0.4143], ["In", 0.9133, 0.995, 0.8897], ["Sr", 0.0363, 0.6145, 0.6305], ["In", 0.4589, 0.2309, 0.6751], ["Sr", 0.178, 0.0473, 0.7386], ["Sr", 0.9701, 0.1024, 0.1964], ["O", 0.9982, 0.819, 0.5675], ["O", 0.8395, 0.636, 0.665], ["O", 0.4309, 0.0763, 0.077], ["Sr", 0.4129, 0.7541, 0.6257], ["Sr", 0.9095, 0.8166, 0.726], ["O", 0.5881, 0.5456, 0.1832], ["O", 0.1611, 0.6189, 0.0096], ["Sr", 0.7872, 0.5661, 0.489], ["O", 0.3694, 0.0883, 0.6817], ["O", 0.8085, 0.9984, 0.7471], ["O", 0.0202, 0.4346, 0.2397], ["O", 0.5933, 0.8061, 0.0275], ["In", 0.5003, 0.5017, 0.5598], ["Sr", 0.1291, 0.5466, 0.3775], ["O", 0.3731, 0.7746, 0.2674], ["O", 0.8285, 0.6395, 0.1161], ["O", 0.0758, 0.1489, 0.6087], ["Sr", 0.8487, 0.6374, 0.9225], ["O", 0.3868, 0.3642, 0.6057], ["O", 0.432, 0.4636, 0.9573], ["Sr", 0.8954, 0.1083, 0.5755], ["Sr", 0.8845, 0.8458, 0.4019], ["Sr", 0.1737, 0.7893, 0.8916], ["O", 0.7561, 0.4385, 0.342], ["O", 0.9258, 0.1499, 0.3756], ["O", 0.6065, 0.1753, 0.6462], ["O", 0.4538, 0.5659, 0.7031]]}, "run_times": ["r²SCAN and HSE06 on the channel's crystal in our DFT code (8 atoms): 8 s on 16 vCPUs (Intel Xeon).", "melt and quench of the insulator on the channel with PET-MAD, 10 runs (285 atoms): 928 to 1,990 s each on 16 vCPUs (AMD EPYC).", "r²SCAN relaxation of the stack in our DFT code, 10 runs (381 atoms): 264 to 814 s each on 16 vCPUs (AMD EPYC, Intel Xeon).", "melt, quench and vibrations of the glass with PET-MAD, on its energy's gradient, 6 runs (105 atoms): 3,597 to 3,762 s each on 4 vCPUs (AMD EPYC).", "r²SCAN relaxation of the glass in our DFT code, 6 runs (105 atoms): 174 to 749 s each on 16 vCPUs (AMD EPYC, Intel Xeon).", "levels of the glass in our DFT code, once with HSE06 and twice with dielectric-dependent PBE0, 6 runs (105 atoms): 335 to 688 s each on 16 vCPUs (AMD EPYC, Intel Xeon)."]}